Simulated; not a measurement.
{"material": "amorphous SiO₂/largely crystalline HfO₂ with an oxide layer of 50% Li and 50% Sr", "family": "dipole layers between amorphous silica and largely crystalline hafnia", "design": {"dopant": "Sr", "codopant": "Li", "share": 50}, "added_cations_1e14_per_cm2": {"Li": 3.63, "Sr": 3.63}, "method": "Learned potentials made this structure. NEP89 quenched the two films, and PET-MAD relaxed them, and then, with every mass set to 25 u, melted the middle of the stack at 5000 K, held it at 3200 K for 4.5 ps, cooled it to 1400 K in 9 ps and then to 100 K, and relaxed it. r²SCAN at 500 eV (PAW, Γ point, dipole correction) then relaxed it for up to 12 steps, towards 0.12 eV/Å. Atoms tagged 0 stayed where the potentials put them, and those tagged 2 moved as one body. The undoped stacks' and crystalline oxides' values were calculated beforehand in the DFT code, with the same PAW files. A threshold shift is the vacuum step of a blank, which is the same stack with a layer of HfO₂, less this stack's.", "check_against_measurements": "This method missed its check: for six elements, differences between mean shifts were 0.32 V off, where 0.25 was allowed and predicting no change gives 0.44. That supports a large change's direction, and not its size. The other quantities are unchecked. No measured shift was compared for Li. Measured with Sr alone, in other stacks: the most negative of five caps of unknown dose (Kirsch et al., Applied Physics Letters, 2008), whose shifts were 0.25 to 0.6 V in size (Sivasubramani et al., VLSI Symposium 2007).", "limits": "There is no silicon channel, gate metal or fixed charge, and the layer was put at the interface by hand. The potentials have no explicit long-range electrostatics. PET-MAD's energies favour large dipoles more than r²SCAN's do, so it probably exaggerates differences between layers. The slab's free faces can set its gap. The melt's height is fixed by an assumed volume for each oxide, which the added thickness mostly repeats.", "note": "This is one small glass. Its step scatters from glass to glass by 0.6 to 1.2 V, depending on the layer, so only the mean of many is a prediction. A state's shares are as the DFT code divides it among the atoms, and another division would give other shares.", "zero_of_the_shifts": "The blank only adds HfO₂ to HfO₂, which should shift nothing, yet its vacuum step lies 0.26 ± 0.05 V from that of the stack with no layer, for an unknown cause. So the zero of these shifts is unsure by about that much, and those from the blank were mostly more negative than the measured ones.", "threshold_shift_of_all_cells_V": {"mean": -0.884, "standard_error": 0.082, "cells": 128, "mean_from_the_stack_with_no_layer": -0.619}, "r2SCAN": {"vacuum_step_hafnia_less_silica_eV": -1.232, "slab_gap_eV": 3.919, "highest_filled_state_shares": {"Si": 0.0, "O": 0.94, "Hf": 0.05, "Sr": 0.02, "Li": 0.0}, "lowest_empty_state_shares": {"Si": 0.0, "O": 0.4, "Hf": 0.59, "Sr": 0.01, "Li": 0.0}, "threshold_shift_V": -0.701, "largest_force_left_eV_per_angstrom": 0.114, "dopants": {"Li": {"effective_coordination_number": 3.15, "oxygen_bond_angstrom": 1.995, "share_of_its_oxygens_on_Si": 0.67, "share_of_its_oxygens_on_Hf": 0.5}, "Sr": {"effective_coordination_number": 5.73, "oxygen_bond_angstrom": 2.596, "share_of_its_oxygens_on_Si": 0.79, "share_of_its_oxygens_on_Hf": 0.53}}, "Si_O_Si_bridges": 37, "oxygens_on_one_Si": 22, "O_O_bonds": 0}, "structure_from_the_learned_potentials": {"cell_angstrom": [10.5, 10.5, 28.0], "elements": "Si O O O O Si Si O O O Si O Si O O Si Si O Si Si O O O O O O O Si O O Si O O O O O O O Si O Si Si O O Si O Si O O O O Si O O O O Si O O O Si O O Si O O Si O O Si Si Si O Hf Hf O O O O O O O O Hf O Hf O O O O O Hf O Hf O Hf O O O O O Hf Hf O O Hf Hf O O O O O Hf Hf O O O O Hf Hf O O O O Hf Hf O O O O Hf Hf O O Hf Hf O Hf Hf O O O Hf O Sr O O Sr Li Sr Li O Sr Li O O O Li", "tags": "00000101101101110010101010110010110000110110010101101101111000011010010022122212111111222121212112212111221211122211112212211211122222211221221111111111111111", "positions_angstrom": [[2.89, 8.423, 5.719], [7.888, 6.806, 6.067], [8.286, 2.009, 7.045], [9.665, 8.575, 5.571], [4.387, 8.602, 5.143], [7.931, 8.85, 13.64], [6.776, 9.222, 8.6], [4.017, 3.355, 9.834], [2.467, 5.349, 16.767], [8.072, 8.752, 7.736], [9.758, 7.24, 11.822], [0.908, 7.233, 11.944], [1.938, 3.24, 6.786], [4.709, 0.495, 14.682], [1.65, 7.298, 15.384], [7.69, 3.548, 10.742], [1.843, 8.073, 8.26], [3.144, 2.26, 6.306], [8.034, 6.39, 9.46], [1.388, 6.0, 6.26], [6.359, 2.517, 10.493], [4.971, 0.527, 5.554], [9.097, 8.618, 12.416], [1.742, 9.541, 5.361], [9.063, 3.068, 10.012], [8.966, 5.626, 8.255], [7.462, 5.132, 10.387], [10.182, 4.242, 15.542], [0.643, 9.047, 7.719], [0.4, 2.81, 6.482], [10.301, 1.992, 10.044], [2.182, 4.626, 6.023], [2.21, 7.936, 9.831], [8.999, 5.394, 15.575], [7.006, 9.18, 5.308], [5.868, 2.868, 5.998], [1.496, 6.551, 7.792], [10.315, 5.756, 5.963], [2.316, 6.879, 11.098], [6.821, 7.466, 9.229], [8.16, 8.385, 6.142], [3.194, 0.862, 14.235], [2.098, 10.138, 14.136], [10.125, 0.452, 6.091], [8.85, 5.644, 6.632], [10.077, 0.898, 11.167], [0.329, 9.528, 6.181], [9.266, 7.123, 10.293], [4.987, 1.571, 8.057], [7.816, 3.384, 12.349], [3.527, 7.232, 12.118], [9.874, 1.693, 7.063], [6.943, 10.145, 9.866], [3.362, 1.598, 12.789], [2.157, 7.042, 5.283], [2.321, 5.297, 10.543], [5.25, 2.188, 17.982], [1.226, 2.832, 10.581], [9.219, 5.987, 12.67], [5.635, 9.435, 7.473], [4.702, 1.822, 6.465], [6.578, 3.609, 8.359], [3.113, 8.473, 7.336], [2.184, 5.777, 15.206], [6.487, 8.247, 13.088], [1.97, 3.516, 8.371], [2.414, 3.793, 9.881], [10.328, 1.296, 8.548], [8.047, 4.34, 6.168], [5.402, 2.746, 9.167], [7.188, 3.207, 6.89], [5.518, 9.542, 5.86], [3.47, 2.035, 21.029], [10.469, 0.564, 22.422], [8.767, 7.42, 16.776], [6.965, 2.034, 21.034], [5.214, 4.522, 22.799], [5.22, 6.963, 22.85], [1.766, 3.318, 19.004], [5.221, 9.771, 22.795], [10.458, 8.653, 17.097], [6.229, 5.314, 13.904], [8.757, 8.627, 19.19], [3.37, 9.724, 18.677], [0.978, 4.776, 14.699], [0.129, 4.561, 18.752], [10.466, 4.562, 20.842], [10.464, 7.286, 21.037], [10.474, 9.813, 20.838], [2.949, 0.002, 16.905], [1.722, 9.768, 22.793], [1.528, 7.245, 17.596], [3.467, 4.563, 20.843], [3.544, 4.756, 18.596], [10.467, 2.037, 21.036], [5.423, 7.174, 17.479], [1.607, 8.636, 19.147], [3.467, 7.283, 21.039], [8.715, 4.522, 22.797], [6.542, 2.786, 17.19], [6.972, 7.281, 21.03], [1.845, 1.786, 17.257], [7.088, 9.792, 18.768], [7.389, 6.239, 17.715], [1.721, 1.71, 22.845], [3.47, 0.564, 22.42], [8.132, 4.809, 13.708], [8.713, 6.966, 22.857], [5.326, 0.641, 18.409], [8.501, 7.989, 14.896], [7.023, 8.655, 17.119], [3.473, 9.808, 20.838], [6.968, 5.816, 22.426], [8.716, 3.152, 21.324], [5.213, 3.268, 19.25], [5.275, 8.673, 19.149], [5.078, 5.112, 17.066], [1.681, 0.635, 18.956], [6.966, 0.566, 22.424], [8.717, 8.402, 21.322], [3.481, 7.945, 17.579], [1.715, 4.518, 22.798], [8.721, 9.775, 22.79], [5.145, 5.934, 19.243], [6.79, 4.603, 18.632], [1.717, 8.399, 21.321], [0.208, 0.72, 16.796], [8.698, 3.869, 19.093], [3.463, 5.55, 14.266], [5.215, 1.715, 22.852], [5.216, 3.154, 21.324], [5.22, 8.4, 21.323], [1.711, 6.96, 22.851], [6.968, 9.812, 20.841], [10.463, 5.814, 22.427], [5.015, 6.902, 13.663], [8.556, 0.574, 18.356], [1.718, 3.152, 21.322], [3.464, 5.814, 22.429], [0.154, 3.506, 16.908], [8.715, 1.714, 22.851], [6.968, 4.559, 20.842], [10.382, 10.091, 18.602], [4.997, 7.63, 15.454], [5.782, 0.518, 12.362], [7.814, 10.434, 13.878], [10.217, 6.192, 17.683], [0.856, 1.903, 12.994], [8.778, 10.038, 10.804], [4.581, 3.578, 15.168], [1.245, 9.836, 15.828], [9.389, 3.199, 14.545], [8.427, 1.278, 15.997], [1.768, 8.363, 13.646], [1.857, 5.882, 19.084], [2.408, 2.02, 15.189], [3.814, 2.697, 17.387], [4.244, 9.483, 15.717]]}, "structure_after_r2SCAN": {"cell_angstrom": [10.5, 10.5, 28.0], "elements": "Si O O O O Si Si O O O Si O Si O O Si Si O Si Si O O O O O O O Si O O Si O O O O O O O Si O Si Si O O Si O Si O O O O Si O O O O Si O O O Si O O Si O O Si O O Si Si Si O Hf Hf O O O O O O O O Hf O Hf O O O O O Hf O Hf O Hf O O O O O Hf Hf O O Hf Hf O O O O O Hf Hf O O O O Hf Hf O O O O Hf Hf O O O O Hf Hf O O Hf Hf O Hf Hf O O O Hf O Sr O O Sr Li Sr Li O Sr Li O O O Li", "tags": "00000101101101110010101010110010110000110110010101101101111000011010010022122212111111222121212112212111221211122211112212211211122222211221221111111111111111", "positions_angstrom": [[2.89, 8.423, 5.719], [7.888, 6.806, 6.067], [8.286, 2.009, 7.045], [9.665, 8.575, 5.571], [4.387, 8.602, 5.143], [7.909, 8.62, 13.537], [6.776, 9.222, 8.6], [4.024, 3.349, 9.824], [2.504, 4.976, 16.459], [8.072, 8.752, 7.736], [9.781, 7.145, 11.751], [0.921, 7.156, 11.865], [1.938, 3.24, 6.786], [4.789, 0.397, 14.514], [1.699, 6.927, 15.095], [7.687, 3.519, 10.67], [1.843, 8.073, 8.26], [3.144, 2.26, 6.306], [8.015, 6.383, 9.441], [1.388, 6.0, 6.26], [6.363, 2.477, 10.454], [4.971, 0.527, 5.554], [9.134, 8.511, 12.369], [1.742, 9.541, 5.361], [9.062, 3.079, 9.921], [8.966, 5.626, 8.255], [7.436, 5.113, 10.354], [10.262, 3.95, 15.294], [0.643, 9.047, 7.719], [0.4, 2.81, 6.482], [10.284, 1.996, 10.029], [2.182, 4.626, 6.023], [2.233, 7.948, 9.814], [9.151, 5.154, 15.398], [7.006, 9.18, 5.308], [5.868, 2.868, 5.998], [1.496, 6.551, 7.792], [10.315, 5.756, 5.963], [2.32, 6.841, 11.031], [6.802, 7.466, 9.216], [8.16, 8.385, 6.142], [3.257, 0.63, 14.007], [2.283, 9.829, 13.915], [10.125, 0.452, 6.091], [8.85, 5.644, 6.632], [10.053, 0.908, 11.152], [0.329, 9.528, 6.181], [9.262, 7.118, 10.23], [4.987, 1.571, 8.057], [7.854, 3.279, 12.251], [3.514, 7.187, 12.06], [9.874, 1.693, 7.063], [6.944, 10.13, 9.874], [3.426, 1.4, 12.582], [2.157, 7.042, 5.283], [2.338, 5.282, 10.48], [5.298, 1.836, 17.655], [1.214, 2.828, 10.558], [9.272, 5.837, 12.518], [5.635, 9.435, 7.473], [4.702, 1.822, 6.465], [6.578, 3.609, 8.359], [3.113, 8.473, 7.336], [2.251, 5.417, 14.899], [6.51, 8.022, 12.886], [1.97, 3.516, 8.371], [2.42, 3.769, 9.871], [10.328, 1.296, 8.548], [8.047, 4.34, 6.168], [5.399, 2.741, 9.159], [7.188, 3.207, 6.89], [5.518, 9.542, 5.86], [3.504, 1.624, 20.72], [10.503, 0.153, 22.113], [8.8, 7.156, 16.646], [7.0, 1.623, 20.724], [5.249, 4.111, 22.49], [5.255, 6.552, 22.54], [1.806, 2.936, 18.723], [5.256, 9.36, 22.486], [10.554, 8.333, 16.785], [6.281, 5.124, 13.766], [8.781, 8.216, 18.814], [3.397, 9.34, 18.389], [1.047, 4.401, 14.38], [0.168, 4.216, 18.474], [10.501, 4.151, 20.533], [10.498, 6.875, 20.727], [10.509, 9.402, 20.528], [3.005, -0.332, 16.645], [1.756, 9.357, 22.484], [1.573, 6.876, 17.29], [3.501, 4.152, 20.534], [3.583, 4.382, 18.298], [10.502, 1.626, 20.726], [5.451, 6.835, 17.213], [1.627, 8.258, 18.855], [3.502, 6.872, 20.73], [8.75, 4.111, 22.488], [6.578, 2.444, 16.857], [7.006, 6.87, 20.721], [1.892, 1.457, 17.021], [7.102, 9.471, 18.475], [7.406, 5.896, 17.439], [1.756, 1.299, 22.536], [3.504, 0.153, 22.111], [8.182, 4.69, 13.594], [8.748, 6.555, 22.548], [5.382, 0.291, 18.096], [8.451, 7.672, 14.736], [7.003, 8.335, 16.852], [3.508, 9.397, 20.529], [7.002, 5.405, 22.117], [8.75, 2.741, 21.015], [5.274, 2.879, 18.944], [5.317, 8.302, 18.869], [5.114, 4.781, 16.778], [1.73, 0.264, 18.7], [7.001, 0.155, 22.115], [8.751, 7.991, 21.012], [3.507, 7.568, 17.333], [1.749, 4.107, 22.488], [8.756, 9.364, 22.48], [5.178, 5.555, 18.967], [6.827, 4.252, 18.341], [1.751, 7.988, 21.012], [0.258, 0.405, 16.541], [8.732, 3.504, 18.775], [3.527, 5.212, 13.952], [5.25, 1.304, 22.543], [5.251, 2.743, 21.015], [5.255, 7.989, 21.014], [1.746, 6.55, 22.542], [7.002, 9.401, 20.532], [10.497, 5.403, 22.118], [5.047, 6.677, 13.459], [8.612, 0.21, 18.116], [1.753, 2.741, 21.013], [3.499, 5.403, 22.12], [0.237, 3.192, 16.636], [8.75, 1.304, 22.542], [7.003, 4.148, 20.533], [10.447, 9.73, 18.313], [4.978, 7.392, 15.219], [5.834, 0.312, 12.186], [7.747, 10.191, 13.813], [10.233, 5.901, 17.537], [0.941, 1.899, 12.898], [8.838, 9.985, 10.832], [4.687, 3.253, 14.858], [1.324, 9.537, 15.56], [9.393, 2.954, 14.337], [8.489, 1.048, 15.776], [1.955, 8.077, 13.466], [1.914, 5.499, 18.78], [2.415, 1.738, 14.961], [3.864, 2.354, 17.086], [4.371, 9.3, 15.453]]}, "run_times": ["melt and quench of 2 cells with the learned potential PET-MAD, 64 runs (158 atoms): 2,682 to 5,552 s each on 4 vCPUs (AMD EPYC, Intel Xeon).", "r²SCAN relaxation, 128 runs (158 atoms): 75 to 1,528 s each on 16 vCPUs (AMD EPYC, Intel Xeon).", "HSE06 single point, 4 runs (158 atoms): 374 to 922 s each on 16 vCPUs (AMD EPYC, Intel Xeon)."]}